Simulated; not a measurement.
{"formula": "Cs2AgSbCl6", "space_group": "Fm-3m", "property": "relaxed structure and ground state", "method": {"name": "rev-vdW-DF2", "program": "VASP 6.6.1", "in_general": "The crystal is relaxed with density functional theory in VASP, a plane-wave PAW code, using rev-vdW-DF2, a nonlocal van der Waals functional, with spin. DFT starts from a learned potential's guess (PET-MAD or PET-OMat) where that lies near the starting structure, and from the starting structure too where the guess goes far. A few collinear magnetic orders are tried wherever a moment survives, and the relaxation keeps the starting symmetry unless such an order lowers it. All this is at 0 K, for perfectly ordered crystals, without zero-point energy, spin–orbit coupling or a Hubbard U. VASP gives the energies, forces and stresses, and our own optimiser moves the atoms and the cell, with the stress corrected for the finite cutoff."}, "structure": {"cell": {"a": 10.668}, "sites": [["Cs", "8c", 0.25, 0.25, 0.25], ["Ag", "4a", 0, 0, 0], ["Sb", "4b", 0.5, 0.5, 0.5], ["Cl", "24e", 0.2509, 0, 0]], "relaxed_in": "rev-vdW-DF2", "starting_structure": "a measured one from the Crystallography Open Database", "before_relaxation": {"space_group": "Fm-3m", "cell": {"a": 10.664}, "sites": [["Cs", "8c", 0.25, 0.25, 0.25], ["Ag", "4a", 0, 0, 0], ["Sb", "4b", 0.5, 0.5, 0.5], ["Cl", "24e", 0.2537, 0, 0]]}}, "values": {"volume_Å3_per_atom": 30.35, "density_g_per_cm3": 3.87, "formation_energy_eV_per_atom": -1.46, "band_gap_eV": 1.27, "least_direct_gap_eV": 2.33, "magnetic_order": "none"}, "measured": ["Measured at 213 K: a = 10.664 Å (Tran et al., Materials Horizons, 2017; COD 1546185). The relaxed volume is 0.1% larger. In the measured cell, the relaxed fractional coordinates put every atom within 0.03 Å of its measured place."], "notes_on_the_results": {"notes": ["Relaxed Cs₂AgSbCl₆: space group Fm-3m, 10 atoms in the primitive cell, 30.35 Å³ per atom, 3.87 g/cm³", "Neighbours: Cs has 12 Cl at 3.77 Å [CsCl₁₂ cuboctahedron]. Ag has 6 Cl at 2.68 Å [AgCl₆ octahedron]. Sb has 6 Cl at 2.66 Å [SbCl₆ octahedron]. Cl has 1 Sb at 2.66 Å, 1 Ag at 2.68 Å (Sb–Cl–Ag 180°) and 4 Cs at 3.77 Å.", "Formation energy: −1.460 eV per atom, from bcc Cs (space group Im-3m), fcc Ag (space group Fm-3m), rhombohedral Sb (space group R-3m) and Cl₂ molecules.", "Magnetism: no moments survive from a start with parallel spins.", "Band gap (rev-vdW-DF2): 1.27 eV, indirect, from X to L. The least direct gap is 2.33 eV, at a point near k = (0.78, 0.44, 0.22). Here k is in the reciprocal axes of the conventional cell."]}, "run_times": {"this_calculation": ["VASP, rev-vdW-DF2 single point, 2 runs (10 atoms): 26 s (16 k-points, spin-polarised, light settings) and 48 s (4×4×4 k-mesh) on 16 vCPUs (AMD EPYC).", "The learned potential PET-OMat, finite-difference Hessian to precondition DFT's relaxation (10 atoms): 8 s on 4 vCPUs (Intel Xeon).", "VASP, rev-vdW-DF2 relaxation (10 atoms, 16 k-points, 3 steps): 1.7 min on 16 vCPUs (AMD EPYC).", "VASP, rev-vdW-DF2 single point with band energies (10 atoms, 3×3×3 k-mesh, bands at 34 k-points): 97 s on 16 vCPUs (AMD EPYC).", "Together these used 74 vCPU-minutes."]}}